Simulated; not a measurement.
{"material": "amorphous Si₁₈Se₇₄Te₈", "family": "infrared chalcogenide glasses", "design": {"base": "Se", "second": "Te", "second_percent": 8, "third": "Si", "third_percent": 18, "fourth": null, "fourth_percent": 0}, "nominal_atomic_percent": {"Se": 74.0, "Si": 18.0, "Te": 8.0}, "method": "One cell of this glass, which learned potentials quenched from the melt and DFT then relaxed. One cell's values scatter about the glass's. The melts were cooled under a load, which was chosen to bring six trial glasses near their measured densities. So fast a quench leaves more disorder than a real glass has, and the composition may really crystallise or unmix. VASP then calculated the cells in r²SCAN+rVV10 at one k-point, without spin. A cell counts as relaxed if no force is over 0.15 eV/Å. A learned potential proposes how the ions follow a strain or a field, and directions in which it slides are pinned. That can leave one cell's modulus a fifth too high. The moduli are Voigt's averages, an upper bound. Neighbours are counted within 0.4 Å of the sum of their covalent radii but not across four-membered rings, and their means are over the atoms. The mean bond length averages each kind of bond's median. The formation energy is from the elements' crystals and molecules, whose runs had their own cutoff and k-meshes, with no correction. The electrons' responses are plain r²SCAN's. The spectrum is of independent electrons on a finer mesh, with the empty bands raised by HSE06's shift. Tauc's line is fitted where α is 100,000 to 400,000 per cm. The index is at 1550 nm, from that spectrum alone. The index leaves out the defects' absorption, below the Tauc gap or under 0.25 eV in r²SCAN. A nearly gapless cell's index can be a fifth from the others'.", "check_against_measurements": {"summary": "Against measurements on chalcogenide films and glasses, this method's mean error, and its root-mean-square error in a change, were: density 3% low and 4% (32 cases, and 1 with no value); Young's modulus 14% low and 20% (32 cases); index 7% high and 11% (18 cases); dielectric constant κ 4% high and 24% (8 cases, and 2 with no value); Tauc gap 22% low and 29% (27 cases). Over amorphous materials of all sorts, they were 1% high and 2% for 50 bond lengths, and 1% high and 13% for 53 coordination numbers. Between like materials the Tauc gap did no better than predicting no change. There were too few cases to judge dielectric constant κ. No formation energy or thermal conductivity was compared.", "properties": {"density": {"bar": "met", "least_change_taken_as_resolved": "10%"}, "Young's modulus": {"bar": "missed, with an error in a change of 20%, against a bar of 13% and 44% for predicting no change", "least_change_taken_as_resolved": "22%"}, "refractive index": {"bar": "missed, with an error in a change of 11%, against a bar of 3.5% and 22% for predicting no change", "least_change_taken_as_resolved": "13%"}, "mean bond length": {"bar": "missed, with an error in a change of 2.7% among films, against a bar of 2% and 22% for predicting no change", "least_change_taken_as_resolved": "4%"}, "mean coordination number": {"bar": "missed, with an error in a change of 13% (15% among films), against a bar of 10% and 69% for predicting no change", "least_change_taken_as_resolved": "17%"}}, "failed": {"Tauc gap, between like materials": "an error in a change of 29%, against a bar of 9% and 24% for predicting no change"}}, "atoms_in_the_cell": {"Se": 74, "Si": 18, "Te": 8}, "density_g_per_cm3": 3.912, "youngs_modulus_gpa": 13.812, "mean_coordination": 2.36, "mean_bond_length_angstrom": 2.343, "formation_energy_ev_per_atom": -0.187, "static_dielectric_constant": 7.154, "refractive_index": 2.427, "tauc_gap_ev": 1.463, "bulk_modulus_gpa": 11.695, "shear_modulus_gpa": 5.299, "electronic_dielectric_constant": 5.845, "hse06_gap_between_levels_at_gamma_ev": 1.786, "failures": [], "structure_from_the_learned_potential": {"cubic_cell_side_angstrom": 14.512, "positions_angstrom": {"Se": [[13.285, 6.98, 7.951], [13.125, 0.183, 5.83], [1.635, 2.539, 3.33], [7.199, 3.145, 8.775], [6.0, 9.365, 7.887], [13.95, 12.166, 11.873], [12.615, 11.324, 10.111], [9.964, 14.487, 13.34], [10.434, 1.699, 10.055], [12.631, 14.03, 3.673], [11.127, 2.56, 3.836], [2.799, 2.1, 8.824], [6.418, 4.836, 0.551], [10.307, 6.737, 4.511], [13.893, 5.623, 14.087], [0.902, 9.193, 14.39], [5.626, 0.743, 7.033], [1.392, 4.943, 10.971], [5.25, 5.647, 4.064], [13.334, 8.558, 2.71], [5.577, 12.032, 4.951], [1.572, 5.458, 0.463], [2.975, 0.361, 11.91], [4.753, 10.99, 13.609], [2.4, 13.889, 5.552], [6.621, 1.232, 13.198], [3.829, 12.255, 8.31], [4.758, 2.43, 5.625], [11.686, 8.44, 14.275], [1.6, 11.411, 11.35], [13.878, 6.636, 5.691], [7.356, 6.071, 6.501], [4.31, 7.941, 0.634], [14.065, 12.163, 3.36], [8.264, 9.634, 5.252], [2.305, 10.382, 4.279], [12.302, 5.022, 10.751], [8.849, 2.909, 4.194], [2.621, 8.131, 4.251], [0.514, 14.053, 8.867], [14.512, 2.23, 13.543], [2.956, 13.196, 1.773], [13.885, 1.623, 11.355], [3.249, 10.972, 2.046], [0.906, 2.861, 5.547], [7.812, 12.674, 7.633], [7.997, 0.717, 3.947], [9.543, 11.468, 8.659], [0.926, 13.63, 0.493], [7.899, 8.158, 1.681], [7.863, 5.076, 10.008], [11.736, 13.35, 7.247], [10.569, 11.128, 2.346], [2.726, 5.401, 7.114], [7.593, 12.358, 11.82], [11.878, 9.912, 5.606], [4.781, 3.776, 11.808], [6.483, 14.133, 0.404], [8.03, 1.44, 10.054], [13.777, 3.162, 8.179], [4.53, 4.808, 2.021], [5.054, 7.957, 4.091], [11.906, 14.111, 0.099], [9.61, 7.96, 8.39], [3.269, 8.231, 11.404], [10.484, 7.579, 12.467], [0.369, 11.038, 7.114], [14.092, 8.198, 11.298], [6.688, 7.757, 12.588], [10.496, 4.31, 7.366], [10.629, 14.158, 11.096], [3.38, 2.019, 0.444], [4.387, 5.473, 8.8], [5.302, 11.958, 11.527]], "Si": [[6.871, 10.949, 6.474], [1.383, 9.299, 12.15], [12.459, 10.549, 3.493], [3.257, 3.95, 10.088], [6.432, 7.123, 0.299], [2.87, 3.16, 6.781], [14.127, 3.665, 10.379], [4.71, 8.788, 13.08], [13.514, 12.433, 8.322], [8.937, 5.799, 8.136], [12.253, 7.877, 4.627], [1.792, 0.834, 13.802], [4.437, 13.378, 6.413], [4.426, 1.807, 12.913], [12.377, 4.954, 8.473], [13.792, 7.855, 13.526], [1.776, 12.781, 7.458], [7.783, 8.253, 6.995]], "Te": [[12.096, 4.041, 1.958], [5.925, 0.931, 2.507], [10.801, 3.235, 14.14], [8.665, 10.323, 10.792], [9.299, 5.457, 13.502], [1.314, 5.098, 2.93], [11.777, 11.536, 0.116], [9.765, 6.272, 1.981]]}}, "structure_relaxed_by_dft": {"cubic_cell_side_angstrom": 14.626, "positions_angstrom": {"Se": [[13.415, 7.056, 7.976], [13.332, 0.118, 5.83], [1.796, 2.552, 3.361], [7.421, 3.11, 8.82], [6.095, 9.468, 7.921], [14.001, 12.284, 11.95], [12.757, 11.383, 10.157], [10.013, 0.03, 13.782], [10.601, 1.609, 10.392], [12.82, 13.997, 3.7], [11.078, 2.383, 3.425], [2.767, 2.136, 8.878], [6.559, 5.013, 0.581], [10.43, 6.634, 4.471], [14.009, 5.628, 14.129], [0.907, 9.191, 14.544], [5.632, 0.724, 7.194], [1.456, 4.887, 11.151], [5.139, 5.522, 4.069], [13.431, 8.516, 2.73], [5.684, 12.152, 4.986], [1.563, 5.521, 0.486], [2.886, 0.411, 11.991], [4.744, 11.19, 13.757], [2.474, 13.967, 5.612], [6.55, 1.25, 13.37], [3.912, 12.288, 8.354], [4.85, 2.426, 5.763], [11.826, 8.574, 14.238], [1.566, 11.528, 11.56], [13.953, 6.521, 5.746], [7.453, 6.128, 6.557], [4.384, 8.082, 0.694], [14.236, 12.105, 3.431], [8.369, 9.681, 5.291], [2.429, 10.434, 4.26], [12.467, 5.089, 10.821], [8.913, 2.955, 4.146], [2.5, 8.165, 4.121], [0.607, 14.081, 8.965], [14.372, 2.051, 13.573], [2.858, 13.379, 1.856], [13.974, 1.627, 11.297], [3.264, 11.145, 2.029], [1.002, 2.846, 5.556], [7.935, 12.778, 7.62], [7.884, 0.846, 4.032], [9.621, 11.698, 8.863], [0.848, 13.794, 0.54], [8.055, 8.363, 1.616], [7.955, 5.08, 10.072], [11.947, 13.473, 7.292], [10.685, 11.105, 2.512], [2.839, 5.436, 7.139], [7.498, 12.661, 11.923], [12.062, 9.82, 5.701], [4.875, 3.718, 11.81], [6.365, 14.287, 0.483], [8.183, 1.423, 10.166], [13.942, 3.291, 8.203], [4.602, 4.863, 1.882], [4.922, 7.818, 4.204], [11.989, 14.182, 0.318], [9.663, 8.028, 8.504], [3.32, 8.374, 11.581], [10.645, 7.732, 12.413], [0.442, 11.097, 7.157], [14.297, 8.237, 11.381], [6.73, 7.988, 12.716], [10.612, 4.369, 7.464], [10.63, 14.217, 11.53], [3.254, 2.102, 0.386], [4.446, 5.481, 8.873], [5.244, 12.155, 11.661]], "Si": [[6.988, 11.032, 6.493], [1.401, 9.387, 12.312], [12.61, 10.504, 3.581], [3.294, 3.965, 10.156], [6.521, 7.316, 0.319], [2.933, 3.181, 6.834], [14.27, 3.715, 10.424], [4.75, 8.97, 13.252], [13.702, 12.499, 8.377], [9.022, 5.857, 8.212], [12.374, 7.803, 4.653], [1.69, 0.848, 13.895], [4.517, 13.458, 6.474], [4.362, 1.834, 13.01], [12.495, 5.047, 8.532], [13.926, 7.875, 13.6], [1.857, 12.833, 7.517], [7.872, 8.318, 7.057]], "Te": [[12.018, 3.994, 1.687], [5.821, 1.001, 2.566], [10.811, 3.445, 13.842], [8.644, 10.611, 10.952], [9.371, 5.735, 13.487], [1.241, 5.091, 2.92], [11.814, 11.625, 0.27], [9.879, 6.455, 1.93]]}}, "run_times": ["melt and quench on a learned NEP in LAMMPS, and an anneal on PET-MAD-S 1.6, 6 runs (100 atoms): 698 to 1,073 s each on 4 vCPUs (AMD EPYC, Intel Xeon).", "r²SCAN+rVV10 relaxation in VASP, 6 runs (100 atoms): 556 to 1,237 s each on 16 vCPUs (AMD EPYC, Intel Xeon).", "r²SCAN response to a field in VASP, 4 runs (100 atoms): 1,587 to 3,785 s each on 16 vCPUs (AMD EPYC, Intel Xeon).", "r²SCAN+rVV10 force constants in VASP, 4 runs (100 atoms): 481 to 715 s each on 16 vCPUs (AMD EPYC, Intel Xeon).", "r²SCAN+rVV10 elastic constants in VASP, 6 runs (100 atoms): 933 to 2,047 s each on 16 vCPUs (AMD EPYC).", "HSE06 levels in VASP, 4 runs (100 atoms): 163 to 224 s each on 16 vCPUs (AMD EPYC).", "r²SCAN optical spectrum in VASP, 4 runs (100 atoms): 548 to 1,176 s each on 16 vCPUs (AMD EPYC)."]}